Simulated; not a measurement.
{"formula": "CdTe", "space_group": "F-43m", "property": "point defect", "of": {"defect": "Ag on Cd's site"}, "method": {"name": "r²SCAN+rVV10 supercell at one k-point, searched from several starting structures in PBEsol, corrected for its size, and set against HSE06's band edges, with the energies of the states that are stable or nearly so from a larger supercell of 128 atoms", "program": "VASP 6.6.1, with our DFT code for the band edges and the permittivity, and pydefect 0.10.1 for the correction", "known_error": "Twenty-four acceptors' levels were 0.26 eV from measured ones on average, and mostly too deep; formation energies were 0.5 eV off for Schottky and Frenkel pairs, nearly all in halides, and a like calculation of neutral oxygen vacancies was 0.8 eV off; those tests had no larger supercell, with which 21 acceptors' error fell from 0.22 to 0.16 eV."}, "notes": ["Charges from +1 to −3 were calculated, in a supercell of 54 atoms whose images lie 13.8 Å apart. There, at one mean-value k-point, away from Γ, VASP relaxed 14 defect structures with PBEsol, and then, with r²SCAN+rVV10, the best at each charge that the defect held. A relaxation stops, often at its first step in the second functional, once it is predicted to gain under 4 meV more in the first or 8 meV in the second, and that gain is counted. One that runs out of steps may have up to 50 meV left. The size correction (after Kumagai and Oba) uses a static permittivity of 10.5.", "Where Ag has a partly filled d or f shell, its levels are less sure, since r²SCAN misplaces such a shell.", "Only the nearest neighbours are listed, so longer bonds may be left out.", "The remaining notes are on the crystal's structure and ground state.", "Without spin–orbit coupling, a narrow gap in r²SCAN+rVV10 of a compound of Sb, Te, Hg or Tl can be too wide as well as too narrow.", "With spin–orbit coupling a gap in r²SCAN+rVV10 is usually too narrow, so it needn't be nearer the real one than the gap without."], "caution": "Some of these results are doubtful; see the notes after them.", "values": {"host_band_gap_eV": 1.57, "stable_charges": [0, -1], "transition_levels": [{"charges": "0/-1", "above_valence_band_eV": 0.18, "below_conduction_band_eV": 1.39}], "formation_energy_with_fermi_level_at_valence_band_top_eV": {"0": 0.89, "-1": 1.07}, "formation_energy_with_fermi_level_in_mid_gap_eV": 0.28, "growth_for_these_energies": {"favours_the_defect": "most", "chemical_potentials_from_elements_at_0_K_eV": {"Ag": -0.12, "Cd": -1.03}, "in_equilibrium_with": ["elemental Te", "solid Ag₂Te from the Materials Project"]}, "unpaired_electrons": {"0": 1, "-1": 0}}, "measured": ["Measured on CdTe (F-43m): defect level above the valence band 108 meV (for Ag, substitutional acceptor, photoluminescence).", "Measured on CdTe (F-43m): defect level above the valence band 0.107 eV (for Ag, acceptor, substitutional on Cd site).", "Measured on CdTe (F-43m): defect level above the valence band 108 meV, or 0.108 eV (for Ag, substitutional acceptor, photoluminescence).", "Measured on CdTe (F-43m): defect level above the valence band 108 meV, or 0.108 eV (for Ag, acceptor, substitutional, photoluminescence).", "Measured on CdTe (F-43m): defect level above the valence band 107.5 meV (for Ag, acceptor, Cd site, photoluminescence).", "Measured on CdTe (F-43m): defect level above the valence band 0.107 eV (for Ag, acceptor, Cd site)."], "structure": {"cell": {"a": 6.52}, "sites": [["Cd", "4a", 0, 0, 0], ["Te", "4c", 0.25, 0.25, 0.25]], "relaxed_in": "r²SCAN+rVV10", "starting_structure": "a measured one from the Crystallography Open Database"}, "ground_state": {"method": "r²SCAN+rVV10", "program": "our DFT code", "energy_above_hull_meV_per_atom": 0, "magnetic_order": "none"}, "notes_on_the_results": {"notes": ["Aligned by the mean electrostatic potential, HSE06's valence-band top lies 0.22 eV below r²SCAN+rVV10's, and its conduction-band bottom 0.19 eV above r²SCAN+rVV10's, whose gap is 1.17 eV with the supercell's settings. These values leave out spin–orbit coupling, which narrows the ground state's gap by 0.26 eV. Unless it is said below, a deep level stays put while those edges move, so its depth changes by that edge's shift.", "With r²SCAN+rVV10, VASP also relaxed the states that are stable or nearly so in a larger supercell, of 128 atoms whose images lie 18.4 Å apart, and corrected them likewise. That changed their energies by +0.04 eV at +1, +0.05 eV at 0 and −0.01 eV at −1. The results include those changes, while the structures, the relaxation that follows a capture and any other state's energy are the first cell's. Counting from the valence-band top, the first cell alone gave (0/−1) at 0.24 eV.", "At a charge of 0 the hole has a wide orbital made of the band's own states, so that hole's energy is counted from the valence-band top, and moves with it from r²SCAN to HSE06.", "At a charge of −1, it has 4 Te at 2.73 to 2.76 Å, where Cd had 4 Te at 2.82 Å. At a charge of 0, with one unpaired electron and 43% of the atoms' spin on four Te and one Ag, it has 4 Te at 2.73 to 2.76 Å, where Cd had 4 Te at 2.82 Å.", "The following capture's numbers are only for information, and aren't settled, since a carrier has a wide orbital, which so small a cell confines. At a charge of 0 the defect can capture an electron from the conduction-band bottom, which frees 1.39 eV. The atoms then move, by 1.0 amu^½ Å in mass-weighted distance, and give 0.06 eV to phonons, so the emission peaks at 1.33 eV. Of that relaxation, 0.05 eV is the correction for the cell's size, mostly for the ions' polarisation beyond it. The motion and its forces are only those within the cell. They relax too little within the cell for the phonons' energy to be told from noise, but by a classical estimate the band is 0.14 eV wide at half its height at 300 K. As it came, that energy is 17 meV, for a Huang–Rhys factor of 3.8, which is only for information. The two states' parabolas cross 6.9 eV up, which is the classical barrier to capture without light. Any error in HSE06's gap passes into these energies.", "These further numbers aren't settled. At a charge of 0 the search for a trapped hole found one that is bound by 0.44 eV, but only 17% of it lies on its leading atom. The distortion that traps the hole costs 0.15 eV, so that its light would peak at 0.98 eV.", "With the Fermi level at the valence-band top, the formation energy is 0.94 eV at a charge of +1. By these runs that charge is never stable, and in a larger cell the defect may not keep it.", "With the Fermi level less than 0.50 eV below the conduction-band bottom its energy is below zero, so it would form until it had pushed the Fermi level back."]}, "run_times": {"this_property": ["Our DFT code, r²SCAN single point, 2 runs (2 atoms): 2 s (5×5×5 k-mesh) and 3 s (8×8×8 k-mesh) on 4 vCPUs (Intel Xeon 6975P-C).", "Our DFT code, r²SCAN single point with band energies, 3 runs (2 atoms): from 3 s (7×7×7 k-mesh, bands at 4 k-points) to 5 s (5×5×5 k-mesh, bands at 2 k-points) on 4 vCPUs, summing to 12 s.", "Our DFT code, HSE06 single point (2 atoms, 6×6×6 k-mesh): 4 s on 16 vCPUs (AMD EPYC).", "Our DFT code, r²SCAN DFPT Γ-point phonons, permittivity and Born charges with their ground state (2 atoms, 7×7×7 k-mesh, 10×10×10 k-mesh for the density and further k-points of its own for the field's response): 36 s on 4 vCPUs (AMD EPYC).", "pydefect, finite-size charge corrections, 21 runs: 2 to 3 s each on 4 vCPUs, summing to 43 s.", "Its runs, timed or not, include those on the perfect crystal, and any on an element, but not those behind its hull of competing phases."]}}